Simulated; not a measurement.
{"formula": "ScMn4Si2", "space_group": "P4_2/mnm", "property": "orbital make-up of the electronic states", "method": {"name": "r²SCAN, with Löwdin's projections of the states", "program": "our DFT code", "known_error": "In our tests on 61 crystals, our DFT code and VASP agreed within 0.05 eV on a centre and 1 point on a share nine times in ten, but another choice of orbitals often changes a share by 10 to 60% of itself, and typically moves a centre by 0.1 eV, or by 0.3 for an early metal's d and 0.7 for a metal's p."}, "notes": ["Our DFT code projects the states on free atoms' orbitals, made orthogonal by Löwdin's method, and our own script averages over energy, so counts and shares are approximate.", "A shell's centre is the mean energy of the middle 80% of its filled states, over all its element's atoms, and its marks are the means around their 10% and 90% points. Its count includes its share of the bonds, so a formally empty shell has one too.", "Energies are from the Fermi level, and states are counted down to −12 eV, or −17 for Sc 3d and Si 3p. A shell may have gaps between its marks, so its centre is a mean and needn't be a level. Weight in a distant band can pull a mark far out, and the centre too.", "Densities of states are of both spins, and are converged to about 5%, except beside narrow peaks and in dips. Those at the Fermi level are averaged over about 0.1 eV, so beside a steep edge they take in its tail.", "The rest of the states lies in shells that aren't named, such as most elements' outer s, or in no orbital, as between the atoms. Most metals' empty p shells aren't projected on, so their neighbours' counts and shares take in part of that weight.", "The d shell of Sc is wide enough to take in part of the neighbours' states, so its weight in the filled states and at the Fermi level can be too high.", "The remaining notes are on the crystal's structure and ground state.", "r²SCAN can give a metal moments that are too large, or that the real one lacks, and can choose the wrong order.", "r²SCAN's large moments on Mn made several metals' volumes over 5% too large in our tests."], "structure": {"cell": {"a": 7.275, "c": 3.857}, "sites": [["Sc", "2a", 0, 0, 0], ["Mn", "8i", 0.1519, 0.5938, 0], ["Si", "4f", 0.2904, 0.2904, 0]], "relaxed_in": "r²SCAN", "starting_structure": "a calculated one from the Alexandria database"}, "values": {"filled_shells": {"Sc 3d": {"electrons_per_atom": 1.9, "centre_eV": -1.93, "lower_mark_eV": -6.0, "upper_mark_eV": -0.4}, "Mn 3d": {"electrons_per_atom": 5.8, "centre_eV": -2.7, "lower_mark_eV": -4.5, "upper_mark_eV": -0.7}, "Si 3p": {"electrons_per_atom": 3.4, "centre_eV": -3.37, "lower_mark_eV": -5.5, "upper_mark_eV": -1.0}}, "states_at_the_fermi_level_per_eV_per_atom": 0.6, "mean_states_per_eV_per_atom_in_ranges_from_the_fermi_level": {"−1.5 to 0 eV": 0.69, "−0.3 to 0 eV": 0.76, "0 to 0.3 eV": 0.54, "0 to 1.5 eV": 0.76}, "shares_at_the_fermi_level_percent": {"Mn 3d": 70, "Sc 3d": 10, "Si 3p": 10, "the rest": 9}, "states_at_the_fermi_level_per_eV_per_atom_of_its_element": {"Sc 3d": 0.43, "Mn 3d": 0.73, "Si 3p": 0.21}}, "ground_state": {"method": "r²SCAN", "program": "our DFT code", "energy_above_hull_meV_per_atom": 34, "magnetic_order": "antiferromagnetic"}, "notes_on_the_results": {"notes": ["Within 1.5 eV of the Fermi level the density of states, per eV and atom and averaged over about 0.1 eV, is highest (1.03) at +1.45 eV. Within 1.5 eV of the Fermi level it is lowest (0.53) at +0.10 eV."]}, "run_times": {"this_property": ["Our DFT code, r²SCAN single point with density of states (14 atoms, 225 k-points, 1,377-point k-mesh for the density of states, spin-polarised): 66 s on 16 vCPUs (AMD EPYC)."]}}